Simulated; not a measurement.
{"series": "Ir(hfac)(CO)2* → Ir(CO)2* + hfac* (hfac is hexafluoroacetylacetonate, C5HO2F6), on the clean faces of conductors", "what_changes": "the face", "about": "These values are gathered from the members' own records, and the series may have further members that aren't given here. A pair of members is compared in the methods that have both. The methods disagree on it if two put it in opposite orders, each by more than any stated margin, and it's otherwise too close to tell if one is within that margin. Signs are counted likewise. A percentage is null where the mean size is within the margin. Agreement between methods doesn't show that they're right.", "quantities": [{"quantity": "the reaction's energy, in eV", "methods_and_checks": ["Plane-wave PAW DFT. rev-vdW-DF2 made the structures and vibrations, from starts that learned potentials proposed, and r²SCAN+rVV10, optB88-vdW and RPBE are single points on those structures. optB88-vdW is close kin to rev-vdW-DF2, so their agreement shows little, and RPBE has no dispersion, so it binds large fragments too weakly. A star marks what is adsorbed. Each fragment is alone in its cell on a clean face, where a film that grows is crowded and rough. Energies are electronic, with no zero-point energy unless they say so. Against 9 binding energies of H, O and small molecules on Ru, Rh and Ir, derived from measurements, the mean absolute error was 0.33 eV (29% of the mean size) in rev-vdW-DF2, 0.49 (43%) in r²SCAN+rVV10, 0.33 (29%) in optB88-vdW and 0.29 (25%) in RPBE. In rev-vdW-DF2, all of them were too strong. RPBE's error is mostly that of NH₃ and two alkanes, which it binds too weakly or not at all. In rev-vdW-DF2, 7 differences between them of over 0.2 eV (0.61 on average) were 25% off, and 100% had the right sign. So rev-vdW-DF2 missed our pass mark (0.2 eV and 25%, with differences under 50% off and 85% right in sign). Trends between faces are barely tested. No measured case had a halogen, a precursor or a large ligand, or was on Mo or a compound. In all 26 whole reactions that were checked against tabulated enthalpies (of metal halides, carbonyls and RuO₄), all four methods put the way from the gaseous precursor to the film too far uphill, by a mean 1.6 to 1.9 eV a molecule (47% to 57% of the mean size). Their spread doesn't show this error, and how it's shared among the steps is unknown."], "members": [{"member": "Ir(100)", "r²SCAN+rVV10": -0.79, "optB88-vdW": -0.66, "RPBE": -0.83}, {"member": "Ir(111)", "rev-vdW-DF2": 0.14, "r²SCAN+rVV10": 0.12, "optB88-vdW": 0.18, "RPBE": -0.08}, {"member": "Ir(211)", "rev-vdW-DF2": -0.79, "r²SCAN+rVV10": -0.79, "optB88-vdW": -0.74, "RPBE": -1.18}]}, {"quantity": "the barrier, as the rise from the reactants to the highest of them, the top and the products, in eV", "methods_and_checks": ["Plane-wave PAW DFT. rev-vdW-DF2 made the structures and vibrations, from starts that learned potentials proposed, and r²SCAN+rVV10, optB88-vdW and RPBE are single points on those structures. optB88-vdW is close kin to rev-vdW-DF2, so their agreement shows little, and RPBE has no dispersion, so it binds large fragments too weakly. A star marks what is adsorbed. Each fragment is alone in its cell on a clean face, where a film that grows is crowded and rough. Energies are electronic, with no zero-point energy unless they say so. Against 15 barriers of small molecules on Ru, Rh, Ir and NiAl, derived from measurements (three are those of functionals that match molecular beams, one of them RPBE), the mean absolute error was 0.41 eV (46% of the mean size) in rev-vdW-DF2, 0.50 (55%) in r²SCAN+rVV10, 0.35 (39%) in optB88-vdW and 0.16 (18%) in RPBE. On average rev-vdW-DF2 put the 7 from the gas 0.56 eV (77%) too low, the 5 splittings on the surface 0.29 eV (31%) too low and the 3 recombinations 0.28 eV (22%) too high. In rev-vdW-DF2, 29 differences between them of over 0.2 eV (0.87 on average) were 58% off, and 86% had the right sign. So rev-vdW-DF2 missed our pass mark (0.2 eV and 25%, with differences under 50% off and 85% right in sign). RPBE met it. Trends between faces are barely tested. No measured case had a halogen, a precursor or a large ligand, or was on Mo or a silicide. In all 26 whole reactions that were checked against tabulated enthalpies (of metal halides, carbonyls and RuO₄), all four methods put the way from the gaseous precursor to the film too far uphill, by a mean 1.6 to 1.9 eV a molecule (47% to 57% of the mean size). Their spread doesn't show this error, and how it's shared among the steps is unknown."], "members": [{"member": "Ir(100)", "note": "On PET-MAD the molecule broke as it landed in 66 of 112 tries, so it probably also has a faster way to split than this one.", "r²SCAN+rVV10": 1.06, "optB88-vdW": 0.92, "RPBE": 0.83}, {"member": "Ir(111)", "note": "The reactants are still whole on both sides of this saddle, so it only changes how they're bound.", "rev-vdW-DF2": 0.85, "r²SCAN+rVV10": 0.81, "optB88-vdW": 0.87, "RPBE": 0.88}, {"member": "Ir(211)", "rev-vdW-DF2": 0.31, "r²SCAN+rVV10": 0.34, "optB88-vdW": 0.26, "RPBE": 0.08}]}]}